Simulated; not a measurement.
{"formula": "NaMnHfS4", "space_group": "Cm", "property": "relaxed structure and formation energy", "method": {"name": "r²SCAN", "program": "dft", "known_error": "On magnetic metals in our tests, it missed measured formation enthalpies by 0.08 eV per atom and volumes by 2% on average. Its competing phases and elements may have used any of our builds. Put on one zero, their energies agreed within 0.13 meV per atom in nine of ten, but about one magnetic run in fifty ended in another state."}, "notes": ["A learned potential took the relaxation's first steps, and DFT finished it. No distortion of lower symmetry was looked for, except any that an order of spins or orbitals brings, so the crystal may be unstable against one.", "The values with spin–orbit coupling rest on a further run, with no atom moved and the spins started along c. All the others leave it out.", "The hull is built from a list of measured and predicted phases of these elements, in the same method. Most of those were relaxed by a learned potential and then loosely by DFT, which in a few left the potential's cell as it was.", "In our tests the cohesive energies of 22 transition metals missed by 0.4 eV per atom on average, and a compound carries its elements' errors in proportion.", "A label such as S1 counts that element's sites, in the structure's order.", "Our list of phases has no other structure of this formula, so none was compared.", "r²SCAN can give a metal moments that are too large, or that the real one lacks, and can choose the wrong order."], "caution": "Some of these results are doubtful; see the notes after them.", "values": {"formation_energy_eV_per_atom": -1.416, "energy_above_hull_meV_per_atom": 35, "cohesive_energy_eV_per_atom": 4.63, "band_gap_eV": 0.0, "states_at_fermi_level_per_eV_per_atom": 0.18, "unenhanced_sommerfeld_coefficient_mJ_per_K2_per_mol_of_atoms": 0.42, "density_g_per_cm3": 4.12, "volume_Å3_per_atom": 22.13, "magnetic_order": "ferromagnetic", "kind_of_order_is_decided_in_this_method": false, "net_moment_μB_per_formula_unit": 4.0, "formation_energy_with_spin_orbit_eV_per_atom": -1.415, "band_gap_with_spin_orbit_eV": 0.0, "states_at_fermi_level_with_spin_orbit_per_eV_per_atom": 0.18, "dimensions_of_bonding": 3, "is_polar": true, "nearest_neighbours_Å": {"Mn–S": 2.42, "Hf–S": 2.48, "Na–S": 2.83}, "neighbours": {"Na": "6 S at 2.83 to 3.03 Å [NaS₆ trigonal prism]", "Mn": "6 S (2 at 2.42, 2 at 2.50 and 2 at 2.54 Å) [MnS₆ octahedron, angles 87 to 94°]", "Hf": "6 S at 2.48 to 2.58 Å [HfS₆ octahedron, angles 86 to 93°]", "S1": "1 Mn at 2.42 Å, 2 Hf at 2.53 Å and 1 Na at 3.03 Å", "S2": "1 Mn at 2.42 Å, 2 Hf at 2.58 Å and 2 Na at 2.92 Å", "S3": "1 Hf at 2.51 Å, 2 Mn at 2.54 Å and 2 Na at 2.85 Å", "S4": "1 Hf at 2.48 Å, 2 Mn at 2.50 Å and 1 Na at 2.83 Å"}, "shortest_distances_of_other_pairs_Å": {"Na–Mn": 3.49, "Mn–Hf": 3.52, "Na–Na": 3.66, "Mn–Mn": 3.66, "Hf–Hf": 3.66}, "lowest_mixture_of_other_formulas": [{"formula": "Na2HfS3", "space_group": "C2/m", "share_of_atoms": 0.429, "formation_energy_eV_per_atom": -1.72, "structure_is_by_analogy": true}, {"formula": "HfS2", "space_group": "P-3m1", "share_of_atoms": 0.214, "formation_energy_eV_per_atom": -1.804, "structure_is_from": "the Materials Project"}, {"formula": "MnS2", "space_group": "P-3m1", "share_of_atoms": 0.214, "formation_energy_eV_per_atom": -0.782, "structure_is_by_analogy": true}, {"formula": "MnS", "space_group": "F-43m", "share_of_atoms": 0.143, "formation_energy_eV_per_atom": -1.12, "structure_is_from": "the Materials Project"}], "energy_above_that_mixture_meV_per_atom": 35}, "structure": {"cell": {"a": 13.861, "b": 3.664, "c": 6.13, "beta": 95.76}, "sites": [["Na", "2a", 0, 0, 0], ["Mn", "2a", 0.2523, 0, 0.1061], ["Hf", "2a", 0.7489, 0, 0.5952], ["S", "2a", 0.148, 0, 0.3996], ["S", "2a", 0.3517, 0, 0.8033], ["S", "2a", 0.649, 0, 0.9153], ["S", "2a", 0.8531, 0, 0.2894]], "relaxed_in": "r²SCAN", "before_relaxation": {"source": "a calculated one, made by putting other elements into a structure from the Materials Project or the Crystallography Open Database and relaxing it with the learned potential PET-OMat", "space_group": "Cm", "cell": {"a": 14.017, "b": 3.619, "c": 6.121, "beta": 97.25}, "sites": [["Na", "2a", 0, 0, 0], ["Mn", "2a", 0.2506, 0, 0.1055], ["Hf", "2a", 0.7484, 0, 0.5911], ["S", "2a", 0.1456, 0, 0.3951], ["S", "2a", 0.3504, 0, 0.8081], ["S", "2a", 0.6522, 0, 0.9183], ["S", "2a", 0.8497, 0, 0.284]]}}, "notes_on_the_results": {"notes": ["The states at the Fermi level are averaged over about 0.1 eV. Its bands overlap so little that this average may be what gives it most of them, so they and the Sommerfeld coefficient are only rough.", "Through its 6 S, Na shares a face with 1 Mn, edges with 2 Na, 2 Mn and 1 Hf, and corners with 2 Mn and 7 Hf. Through its 6 S, Mn shares a face with 1 Na, edges with 2 Na, 2 Mn and 4 Hf, and corners with 2 Na. Through its 6 S, Hf shares edges with 1 Na, 4 Mn and 2 Hf, and corners with 7 Na.", "The formation energy is relative to bcc Na, antiferromagnetic δ-Mn (lower in r²SCAN than its usual form), hcp Hf and orthorhombic S₈.", "The MnS in the mixture lies 45 meV per atom below its usual form, which is in space group Fm-3m (COD 9008675).", "The magnetic order is undecided, since the lowest states are too close to rank with confidence.", "It has no gap, as the valence and conduction bands overlap, by at least 0.20 eV.", "With spin–orbit coupling it has no gap, as the valence and conduction bands, of both spins together, overlap by at least 0.22 eV. Without it there is none, as they overlap by at least 0.20 eV. The two overlaps come from different k-points, so a change in them needn't all be the coupling's.", "Its bands, in r²SCAN, touch or overlap only slightly, and that functional can close a real gap."]}, "run_times": {"relaxation_and_ground_state": ["r²SCAN single point, 5 runs (7 atoms, spin-polarised): from 9 s (80 k-points) to 16 s (240 k-points, light settings) on 4 vCPUs (AMD EPYC), summing to 67 s.", "r²SCAN single point, 12 runs (spin-polarised): from 12 s (14 atoms, 100 k-points, light settings) to 88 s (28 atoms, 160 k-points) on 16 vCPUs, summing to 6.4 min.", "r²SCAN relaxation, 4 runs (spin-polarised): from 31 s (7 atoms, 270 k-points, 7 steps) to 3.2 min (28 atoms, 160 k-points, 4 steps) on 16 vCPUs (Intel Xeon), summing to 5.9 min.", "r²SCAN single point with band energies, 4 runs (7 atoms, 640 k-points, spin-polarised): from 26 s (bands at 49 k-points) to 2.1 min (bands at 404 k-points) on 16 vCPUs (Intel Xeon), summing to 3.6 min.", "r²SCAN single point with density of states (7 atoms, 128 k-points, 1,024-point k-mesh for the density of states, spin-polarised): 19 s on 16 vCPUs (Intel Xeon).", "r²SCAN+SOC single point with density of states (7 atoms, 128 k-points, 1,024-point k-mesh for the density of states): 96 s on 16 vCPUs (Intel Xeon).", "r²SCAN+SOC single point with band energies (7 atoms, 128 k-points, bands at 17 k-points): 28 s on 16 vCPUs (Intel Xeon).", "Together these used 5.0 vCPU-hours."]}}